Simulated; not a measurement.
{"formula": "ZrMo2", "space_group": "Fd-3m", "property": "a structure, formation energy and energy above competing phases from up to four learned potentials", "method": {"name": "a look by learned potentials, starting from the crystal as relaxed in r²SCAN", "program": "UPET 0.3.1; MACE 0.3.16; ASE 3.30", "run_in": "the learned potential PET-MAD", "as_run": ["Learned potentials relaxed the crystal again, with its symmetry kept, so the structure and all values here come from their relaxations and not from DFT's. They give no moments and no gap. This is PET-MAD's structure."], "in_general": "Up to four learned potentials, and not DFT, relax the crystal, its elements and its likeliest competing phases: PET-MAD 1.6 and PET-OMATPES, which learned r²SCAN, and PET-OMat and MACE-MPA-0, which learned PBE. The first that suits it gives the values. None has dispersion or tells magnetic orders apart. For nine in ten dense, nonmagnetic crystals, volume was within 1% of r²SCAN's, and energy above competing phases within 25 meV per atom. ASE relaxes each structure, and our own scripts compare their energies. A gas is taken as a solid, with a fixed correction to r²SCAN's gas in the potentials that learned that functional."}, "notes": ["potential | learned from | space group | volume (Å³ per atom) | formation energy (eV per atom) | height above the lowest mixture (meV per atom) | height above the formula's lowest other listed structure (meV per atom)", "Fixed settings of the potentials' relaxations of a crystal and its competing phases, unless a run says otherwise: BFGS moves the atoms and the cell together, in steps of up to 0.15 Å, until the forces are under 0.003 eV/Å or ten energies in a row lie within 0.04 meV per atom. It stops after 300 steps, or fewer in a cell of over 20 atoms, and has then settled only if its energy moved by under 2 meV per atom in the last fifth of those steps."], "values": {"volume_in_a_learned_potential_at_its_own_relaxed_structure_in_Å³_per_atom": 18.36, "formation_energy_in_a_learned_potential_at_its_own_relaxed_structures_in_eV_per_atom": -0.132, "energy_above_competing_phases_in_a_learned_potential_at_its_own_relaxed_structures_in_meV_per_atom": -91}, "structure": {"origin_choice": 2, "cell": {"a": 7.597}, "sites": [["Zr", "8a", 0.125, 0.125, 0.125], ["Mo", "16d", 0.5, 0.5, 0.5]], "relaxed_in": "r²SCAN", "starting_structure": "a measured one from the Crystallography Open Database"}, "notes_on_the_results": {"notes": ["Learned potentials relaxed the crystal again, with its symmetry kept, so the structure and all values here come from their relaxations and not from DFT's. They give no moments and no gap. This is PET-MAD's structure.", "Relaxed ZrMo₂: space group Fd-3m, 6 atoms in the primitive cell, 18.36 Å³ per atom, 8.54 g/cm³", "{\"group\": \"Fd-3m\", \"origin\": 2, \"cell\": {\"a\": 7.609}, \"sites\": [[\"Zr\", \"8a\", 0.125, 0.125, 0.125], [\"Mo\", \"16d\", 0.5, 0.5, 0.5]]}", "Neighbours: Zr has 12 Mo at 3.15 Å and 4 Zr at 3.29 Å. Mo has 6 Mo at 2.69 Å and 6 Zr at 3.15 Å [icosahedron].", "PET-MAD | r²SCAN | Fd-3m | 18.36 | −0.132 | −91 | −5", "PET-OMATPES | r²SCAN | Fd-3m | 18.30 | −0.135 | −125 | −16", "PET-OMat | PBE | Fd-3m | 18.39 | −0.134 | −102 | −4", "MACE-MPA-0 | PBE | Fd-3m | 18.33 | −0.136 | −101 | −15", "Each potential's energies are on its own scale. It relaxed the elements too, and the listed phases that were likeliest to compete: 3 compounds of other formulas and 2 other structures of this formula. In PET-MAD the energy above these competing phases is −91 meV per atom, which is the height above the mixture. The crystal lies within 5 meV per atom of the lowest other listed structure in that potential, which counts as a tie.", "In PET-MAD and PET-OMATPES, the lowest mixture is 58% Zr₄Mo₃ (from Alexandria, space group P6/mmm) and 42% elemental Mo (space group Im-3m), by atoms. In PET-OMat and MACE-MPA-0, it is 59% ZrMo₅ (from Alexandria, space group C2/m) and 41% Zr₄Mo₃ (from Alexandria, space group P6/mmm), by atoms. In each potential, the formula's lowest other listed structure is ZrMo₂ (structure by analogy, space group P6_3/mmc).", "Relaxing the crystal took 2 steps in PET-MAD, 2 steps in PET-OMATPES (from PET-MAD's result), 2 steps in PET-OMat and 2 steps in MACE-MPA-0."]}, "run_times": {"this_calculation": ["The learned potentials MACE-MPA-0, PET-MAD, PET-OMat and PET-OMATPES, relaxation in each, 10 runs: from 11 s (6 atoms) to 24 s (1 atom) on 4 vCPUs (AMD EPYC), summing to 3.1 min."]}}